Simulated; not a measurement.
{"formula": "CrPd6Cu", "space_group": "P4/mmm", "property": "plasma frequency and Fermi velocity", "method": {"name": "r²SCAN", "program": "The DFT code and BoltzTraP2 26.3.1", "known_error": "In our tests on 28 metals, its plasma frequencies missed the measured ones by 13% in the median and were mostly too high, most of all in the magnets Fe and FeSn, at 1.7 and 2.6 times the measured."}, "notes": ["The sums over the Fermi surface are at 300 K, without spin–orbit coupling. The plasma frequency is Drude's, unscreened. All electrons are taken to have one mean free path λ, which isn't calculated. Correlations that make electrons heavier are left out.", "These are the figures of the magnetic order that is given, and can change much with that order.", "The remaining notes are on the crystal's structure and ground state.", "r²SCAN puts the magnetic metals Cr, Fe and Co too low in energy beside many of their compounds, so one that has been made can seem unstable, most of all where that element is among its competing phases.", "r²SCAN can give a metal moments that are too large, or that the real one lacks, and can choose the wrong order."], "caution": "Some of these results are doubtful; see the notes after them.", "values": {"plasma_frequency_eV": 3.71, "rms_fermi_velocity_1e5_m_per_s": 2.56, "resistivity_times_mean_free_path_1e-16_ohm_m2": 10.8, "lowest_plasma_frequency_eV": 3.27, "highest_plasma_frequency_eV": 3.91, "resistivity_times_mean_free_path_along_best_axis_1e-16_ohm_m2": 10.2, "resistivity_times_mean_free_path_along_worst_axis_1e-16_ohm_m2": 12.0}, "structure": {"cell": {"a": 3.868, "c": 7.72}, "sites": [["Cr", "1a", 0, 0, 0], ["Pd", "1c", 0.5, 0.5, 0], ["Pd", "1d", 0.5, 0.5, 0.5], ["Pd", "4i", 0, 0.5, 0.2515], ["Cu", "1b", 0, 0, 0.5]], "relaxed_in": "r²SCAN", "starting_structure": "a calculated one from the Alexandria database"}, "ground_state": {"method": "r²SCAN", "program": "dft", "energy_above_hull_meV_per_atom": 5, "magnetic_order": "antiferromagnetic"}, "notes_on_the_results": {"notes": ["The plasma frequency is 3.91 eV in the ab plane and 3.27 along c, with a root mean square of 3.71. On their own k-mesh, these sums have 1.16 states per eV and atom at the Fermi level.", "The resistivity times λ is 10.2 × 10⁻¹⁶ Ω m² in the ab plane and 12.0 along c, with a harmonic mean of 10.8.", "A check of the slopes at some points suggests that the interpolation makes the plasma frequency about 4% too low."]}, "run_times": {"this_property": ["r²SCAN single point with band energies, 79 runs (16 atoms, 392 k-points, spin-polarised): from 25 s (bands at 38 k-points) to 95 s (bands at 262 k-points) on 16 vCPUs (AMD EPYC), summing to 84 min.", "BoltzTraP2, band interpolation and Boltzmann transport, 5 runs (16 atoms, 32 bands): from 10 s (38 irreducible k-points) to 39 s (1,391 irreducible k-points) on 4 vCPUs, summing to 1.7 min.", "BoltzTraP2, band interpolation and Boltzmann transport, 2 runs (16 atoms, 32 bands): 97 s (3,919 irreducible k-points) and 11 min (10,736 irreducible k-points) on 32 vCPUs (Intel Xeon).", "Together these used 29 vCPU-hours."]}}